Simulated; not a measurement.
{"material": "amorphous Al₀.₅Ca₀.₅O₀.₇₆N₀.₃₃ on 4H-SiC", "family": "amorphous insulators on GaN and silicon carbide", "design": {"channel": "4H-SiC", "host": "Al", "guest": "Ca", "share": 0.5, "nitrogen": 0.3}, "what": "one periodic stack of amorphous Al₀.₅Ca₀.₅O₀.₇₆N₀.₃₃ and 4H-SiC(0001), with two interfaces", "formula": "Al28Ca28C120H24N22O49Si120", "method": "Quenched from the melt with the learned potential PET-MAD, and partly relaxed in r²SCAN with the channel's inner planes held. The barriers use this stack's line-up, HSE06 edges for the channel, and dielectric-dependent PBE0 edges for the vibrating glass. The channel is two mirrored halves, whose backs are capped with hydrogen and face each other across a gap.", "check_against_measurements": {"summary": "Barriers for holes were compared with 18 photoemission values from three groups, mostly of simple oxides on GaN. A change of insulator within one group's values was 0.63 eV off, against 1.03 eV for predicting no change, but among the metal oxides alone it was hardly better than predicting no change. Barriers for electrons failed the same check (1.6 eV off, no better than no change), and oxynitrides, the interface's own dipole and the other properties are unchecked.", "properties": {"barrier for holes": {"bar": "missed, with an error in a change of 0.63 eV, where 0.5 was allowed and predicting no change gives 1.03", "least_change_taken_as_resolved": "0.65 eV"}}, "failed": {"barrier for electrons": "an error in a change of 1.63 eV, against a bar of 0.50 and 1.60 for predicting no change"}}, "known_limit": "Against 12 measured cases on GaN and SiC, ten of this method's conduction edges were within about 0.8 eV, as often high as low. MgO's was about 3 eV too low, and that of an oxide of Al and Ti 1.5 eV too high. So a change in the barrier for electrons between insulators was no better than predicting none.", "caveats": ["By our own rule, a cell is partly crystallised if its cations' strongest Bragg peak is over half a perfect crystal's. Glassy ones have 0.15 to 0.4 of it, and some lie between.", "The hybrid's gaps of these glasses can miss those of real films by about 2 eV either way. Silica's is 9.9 eV against a measured 8.9 (Afanas'ev and Stesmans, 2000), and MgO's barriers on GaN are 2.3 eV for holes and 0.1 for electrons, against a measured 1.2 and 2.8 (Supardan and colleagues, 2019)."], "against_photoemission": "This very pair wasn't compared. In the check's Al₂O₃ on 4H-SiC, the insulator's conduction edge over the channel's valence edge is 0.82 eV below one group's measured value, and the barrier for holes is 0.71 eV above one group's measured value. In the check's Al₂Hf₂O₇ on 4H-SiC, the insulator's conduction edge over the channel's valence edge is 0.24 eV below one group's measured value, and the barrier for holes is 1.01 eV above one group's measured value. Nitrogen moves the valence edge, and this design may miss by another amount.", "quench_ps": 13.8, "partly_crystallised": false, "strongest_bragg_peak_of_the_cations": 0.193, "barriers_ev": {"electrons": 0.389, "holes": 0.818}, "r2scan_gap_at_one_k_point_ev": 1.816, "largest_force_left_ev_angstrom": 0.056, "structure_from_learned_potential": {"lattice_angstrom": [[9.228, 5.328, 0.0], [-9.228, 5.328, 0.0], [0.0, 0.0, 48.431]], "sites_fractional": [["Si", 0.9989, 0.4994, 0.5669], ["Si", 0.1774, 0.8427, 0.5681], ["Si", 0.001, 0.9999, 0.5651], ["Si", 0.1623, 0.3298, 0.5685], ["Si", 0.3353, 0.6725, 0.5682], ["Si", 0.3387, 0.1708, 0.5663], ["Si", 0.4955, 0.5023, 0.5663], ["Si", 0.6741, 0.8314, 0.5685], ["Si", 0.5324, 0.0093, 0.5648], ["Si", 0.6624, 0.3357, 0.5649], ["Si", 0.8365, 0.6651, 0.5637], ["Si", 0.8037, 0.148, 0.566], ["C", 0.1667, 0.6687, 0.5545], ["C", 0.3471, 0.0056, 0.5548], ["C", 0.1687, 0.1668, 0.5539], ["C", 0.328, 0.5005, 0.5541], ["C", 0.5065, 0.831, 0.5538], ["C", 0.4978, 0.3375, 0.5524], ["C", 0.6675, 0.665, 0.5533], ["C", 0.8329, 0.9977, 0.5531], ["C", 0.668, 0.1787, 0.5488], ["C", 0.8345, 0.4992, 0.5525], ["C", 0.0048, 0.8349, 0.5529], ["C", 0.9915, 0.3261, 0.556], ["Si", 0.1665, 0.667, 0.5148], ["Si", 0.3365, 0.0011, 0.5146], ["Si", 0.1673, 0.1672, 0.5143], ["Si", 0.332, 0.5, 0.5147], ["Si", 0.5011, 0.8324, 0.5144], ["Si", 0.4993, 0.3338, 0.5137], ["Si", 0.6662, 0.6666, 0.514], ["Si", 0.8328, 0.9994, 0.514], ["Si", 0.6668, 0.1688, 0.5119], ["Si", 0.8337, 0.4994, 0.5136], ["Si", 0.0012, 0.8335, 0.5139], ["Si", 0.9979, 0.3315, 0.5151], ["C", 0.1667, 0.5, 0.501], ["C", 0.3333, 0.8333, 0.501], ["C", 0.1667, 1.0, 0.501], ["C", 0.3333, 0.3333, 0.501], ["C", 0.5, 0.6667, 0.501], ["C", 0.5, 0.1667, 0.501], ["C", 0.6667, 0.5, 0.501], ["C", 0.8333, 0.8333, 0.501], ["C", 0.6667, 1.0, 0.501], ["C", 0.8333, 0.3333, 0.501], ["C", 0.0, 0.6667, 0.501], ["C", 0.0, 0.1667, 0.501], ["Si", 0.1667, 0.5, 0.4619], ["Si", 0.3333, 0.8333, 0.4619], ["Si", 0.1667, 1.0, 0.4619], ["Si", 0.3333, 0.3333, 0.4619], ["Si", 0.5, 0.6667, 0.4619], ["Si", 0.5, 0.1667, 0.4619], ["Si", 0.6667, 0.5, 0.4619], ["Si", 0.8333, 0.8333, 0.4619], ["Si", 0.6667, 1.0, 0.4619], ["Si", 0.8333, 0.3333, 0.4619], ["Si", 0.0, 0.6667, 0.4619], ["Si", 0.0, 0.1667, 0.4619], ["C", 0.1667, 0.6667, 0.4488], ["C", 0.3333, 0.0, 0.4488], ["C", 0.1667, 0.1667, 0.4488], ["C", 0.3333, 0.5, 0.4488], ["C", 0.5, 0.8333, 0.4488], ["C", 0.5, 0.3333, 0.4488], ["C", 0.6667, 0.6667, 0.4488], ["C", 0.8333, 0.0, 0.4488], ["C", 0.6667, 0.1667, 0.4488], ["C", 0.8333, 0.5, 0.4488], ["C", 0.0, 0.8333, 0.4488], ["C", 0.0, 0.3333, 0.4488], ["Si", 0.1667, 0.6667, 0.4099], ["Si", 0.3333, 0.0, 0.4099], ["Si", 0.1667, 0.1667, 0.4099], ["Si", 0.3333, 0.5, 0.4099], ["Si", 0.5, 0.8333, 0.4099], ["Si", 0.5, 0.3333, 0.4099], ["Si", 0.6667, 0.6667, 0.4099], ["Si", 0.8333, 0.0, 0.4099], ["Si", 0.6667, 0.1667, 0.4099], ["Si", 0.8333, 0.5, 0.4099], ["Si", 0.0, 0.8333, 0.4099], ["Si", 0.0, 0.3333, 0.4099], ["C", 1.0, 0.5, 0.397], ["C", 0.1667, 0.8333, 0.397], ["C", 0.0, 0.0, 0.397], ["C", 0.1667, 0.3333, 0.397], ["C", 0.3333, 0.6667, 0.397], ["C", 0.3333, 0.1667, 0.397], ["C", 0.5, 0.5, 0.397], ["C", 0.6667, 0.8333, 0.397], ["C", 0.5, 1.0, 0.397], ["C", 0.6667, 0.3333, 0.397], ["C", 0.8333, 0.6667, 0.397], ["C", 0.8333, 0.1667, 0.397], ["Si", 1.0, 0.5, 0.3579], ["Si", 0.1667, 0.8333, 0.3579], ["Si", 0.0, 0.0, 0.3579], ["Si", 0.1667, 0.3333, 0.3579], ["Si", 0.3333, 0.6667, 0.3579], ["Si", 0.3333, 0.1667, 0.3579], ["Si", 0.5, 0.5, 0.3579], ["Si", 0.6667, 0.8333, 0.3579], ["Si", 0.5, 1.0, 0.3579], ["Si", 0.6667, 0.3333, 0.3579], ["Si", 0.8333, 0.6667, 0.3579], ["Si", 0.8333, 0.1667, 0.3579], ["C", 0.1667, 0.6667, 0.3449], ["C", 0.3333, 0.0, 0.3449], ["C", 0.1667, 0.1667, 0.3449], ["C", 0.3333, 0.5, 0.3449], ["C", 0.5, 0.8333, 0.3449], ["C", 0.5, 0.3333, 0.3449], ["C", 0.6667, 0.6667, 0.3449], ["C", 0.8333, 0.0, 0.3449], ["C", 0.6667, 0.1667, 0.3449], ["C", 0.8333, 0.5, 0.3449], ["C", 0.0, 0.8333, 0.3449], ["C", 0.0, 0.3333, 0.3449], ["H", 0.1667, 0.6667, 0.3228], ["H", 0.3333, 0.0, 0.3228], ["H", 0.1667, 0.1667, 0.3228], ["H", 0.3333, 0.5, 0.3228], ["H", 0.5, 0.8333, 0.3228], ["H", 0.5, 0.3333, 0.3228], ["H", 0.6667, 0.6667, 0.3228], ["H", 0.8333, 0.0, 0.3228], ["H", 0.6667, 0.1667, 0.3228], ["H", 0.8333, 0.5, 0.3228], ["H", 0.0, 0.8333, 0.3228], ["H", 0.0, 0.3333, 0.3228], ["Si", 0.0016, 0.5081, 0.9995], ["Si", 0.1681, 0.8377, 0.0014], ["Si", 0.0014, 0.003, 0.0014], ["Si", 0.1654, 0.34, 0.9985], ["Si", 0.3373, 0.6744, 0.0006], ["Si", 0.3356, 0.1726, 0.9996], ["Si", 0.5009, 0.5016, 0.0003], ["Si", 0.6665, 0.8412, 0.0007], ["Si", 0.5016, 0.0081, 0.0013], ["Si", 0.668, 0.3394, 0.9989], ["Si", 0.8337, 0.6716, 0.9997], ["Si", 0.8355, 0.1717, 0.0017], ["C", 0.1695, 0.6712, 0.0133], ["C", 0.3337, 0.0059, 0.0132], ["C", 0.1681, 0.1731, 0.012], ["C", 0.3338, 0.5036, 0.0121], ["C", 0.5018, 0.8398, 0.014], ["C", 0.5013, 0.3366, 0.0134], ["C", 0.6664, 0.6722, 0.0119], ["C", 0.8342, 0.0038, 0.0136], ["C", 0.6698, 0.1737, 0.0129], ["C", 0.8334, 0.505, 0.0127], ["C", 0.0001, 0.8365, 0.0138], ["C", 0.0011, 0.3394, 0.0129], ["Si", 0.167, 0.6671, 0.0521], ["Si", 0.3332, 0.0011, 0.0522], ["Si", 0.1673, 0.1682, 0.0517], ["Si", 0.333, 0.5001, 0.0517], ["Si", 0.5003, 0.8342, 0.0525], ["Si", 0.5003, 0.3337, 0.0521], ["Si", 0.6667, 0.6675, 0.0518], ["Si", 0.8332, 0.0004, 0.0525], ["Si", 0.6674, 0.1684, 0.0521], ["Si", 0.8332, 0.5007, 0.0517], ["Si", 0.9998, 0.8335, 0.0523], ["Si", 0.0004, 0.3347, 0.052], ["C", 0.1667, 0.5, 0.0649], ["C", 0.3333, 0.8333, 0.0649], ["C", 0.1667, 1.0, 0.0649], ["C", 0.3333, 0.3333, 0.0649], ["C", 0.5, 0.6667, 0.0649], ["C", 0.5, 0.1667, 0.0649], ["C", 0.6667, 0.5, 0.0649], ["C", 0.8333, 0.8333, 0.0649], ["C", 0.6667, 1.0, 0.0649], ["C", 0.8333, 0.3333, 0.0649], ["C", 0.0, 0.6667, 0.0649], ["C", 0.0, 0.1667, 0.0649], ["Si", 0.1667, 0.5, 0.104], ["Si", 0.3333, 0.8333, 0.104], ["Si", 0.1667, 1.0, 0.104], ["Si", 0.3333, 0.3333, 0.104], ["Si", 0.5, 0.6667, 0.104], ["Si", 0.5, 0.1667, 0.104], ["Si", 0.6667, 0.5, 0.104], ["Si", 0.8333, 0.8333, 0.104], ["Si", 0.6667, 1.0, 0.104], ["Si", 0.8333, 0.3333, 0.104], ["Si", 0.0, 0.6667, 0.104], ["Si", 0.0, 0.1667, 0.104], ["C", 0.1667, 0.6667, 0.117], ["C", 0.3333, 0.0, 0.117], ["C", 0.1667, 0.1667, 0.117], ["C", 0.3333, 0.5, 0.117], ["C", 0.5, 0.8333, 0.117], ["C", 0.5, 0.3333, 0.117], ["C", 0.6667, 0.6667, 0.117], ["C", 0.8333, 0.0, 0.117], ["C", 0.6667, 0.1667, 0.117], ["C", 0.8333, 0.5, 0.117], ["C", 0.0, 0.8333, 0.117], ["C", 0.0, 0.3333, 0.117], ["Si", 0.1667, 0.6667, 0.156], ["Si", 0.3333, 0.0, 0.156], ["Si", 0.1667, 0.1667, 0.156], ["Si", 0.3333, 0.5, 0.156], ["Si", 0.5, 0.8333, 0.156], ["Si", 0.5, 0.3333, 0.156], ["Si", 0.6667, 0.6667, 0.156], ["Si", 0.8333, 0.0, 0.156], ["Si", 0.6667, 0.1667, 0.156], ["Si", 0.8333, 0.5, 0.156], ["Si", 0.0, 0.8333, 0.156], ["Si", 0.0, 0.3333, 0.156], ["C", 1.0, 0.5, 0.1689], ["C", 0.1667, 0.8333, 0.1689], ["C", 0.0, 0.0, 0.1689], ["C", 0.1667, 0.3333, 0.1689], ["C", 0.3333, 0.6667, 0.1689], ["C", 0.3333, 0.1667, 0.1689], ["C", 0.5, 0.5, 0.1689], ["C", 0.6667, 0.8333, 0.1689], ["C", 0.5, 1.0, 0.1689], ["C", 0.6667, 0.3333, 0.1689], ["C", 0.8333, 0.6667, 0.1689], ["C", 0.8333, 0.1667, 0.1689], ["Si", 1.0, 0.5, 0.208], ["Si", 0.1667, 0.8333, 0.208], ["Si", 0.0, 0.0, 0.208], ["Si", 0.1667, 0.3333, 0.208], ["Si", 0.3333, 0.6667, 0.208], ["Si", 0.3333, 0.1667, 0.208], ["Si", 0.5, 0.5, 0.208], ["Si", 0.6667, 0.8333, 0.208], ["Si", 0.5, 1.0, 0.208], ["Si", 0.6667, 0.3333, 0.208], ["Si", 0.8333, 0.6667, 0.208], ["Si", 0.8333, 0.1667, 0.208], ["C", 0.1667, 0.6667, 0.221], ["C", 0.3333, 0.0, 0.221], ["C", 0.1667, 0.1667, 0.221], ["C", 0.3333, 0.5, 0.221], ["C", 0.5, 0.8333, 0.221], ["C", 0.5, 0.3333, 0.221], ["C", 0.6667, 0.6667, 0.221], ["C", 0.8333, 0.0, 0.221], ["C", 0.6667, 0.1667, 0.221], ["C", 0.8333, 0.5, 0.221], ["C", 0.0, 0.8333, 0.221], ["C", 0.0, 0.3333, 0.221], ["H", 0.1667, 0.6667, 0.2431], ["H", 0.3333, 0.0, 0.2431], ["H", 0.1667, 0.1667, 0.2431], ["H", 0.3333, 0.5, 0.2431], ["H", 0.5, 0.8333, 0.2431], ["H", 0.5, 0.3333, 0.2431], ["H", 0.6667, 0.6667, 0.2431], ["H", 0.8333, 0.0, 0.2431], ["H", 0.6667, 0.1667, 0.2431], ["H", 0.8333, 0.5, 0.2431], ["H", 0.0, 0.8333, 0.2431], ["H", 0.0, 0.3333, 0.2431], ["Ca", 0.7397, 0.0859, 0.6947], ["O", 0.1874, 0.4479, 0.8331], ["Ca", 0.7879, 0.7399, 0.9193], ["Ca", 0.3016, 0.5214, 0.6311], ["Ca", 0.0742, 0.4796, 0.6912], ["O", 0.963, 0.9515, 0.8569], ["N", 0.4815, 0.3627, 0.9127], ["O", 0.2816, 0.1046, 0.8217], ["N", 0.8582, 0.9823, 0.9152], ["O", 0.1744, 0.1242, 0.8971], ["Ca", 0.205, 0.6931, 0.9051], ["O", 0.9934, 0.9849, 0.5989], ["Al", 0.7131, 0.3345, 0.7808], ["O", 0.9184, 0.3107, 0.9176], ["Ca", 0.8027, 0.6179, 0.6817], ["Al", 0.9871, 0.3471, 0.9511], ["Ca", 0.4905, 0.0855, 0.62], ["Al", 0.4946, 0.8631, 0.9506], ["N", 0.3466, 0.6997, 0.8594], ["Al", 0.0366, 0.3652, 0.8879], ["N", 0.6512, 0.1407, 0.6549], ["O", 0.8072, 0.0586, 0.8173], ["O", 0.62, 0.9102, 0.8626], ["O", 0.3946, 0.545, 0.7579], ["Ca", 0.7459, 0.8377, 0.8362], ["Al", 0.5012, 0.3341, 0.9495], ["O", 0.1146, 0.3577, 0.6571], ["Al", 0.4995, 0.7794, 0.8865], ["O", 0.8151, 0.3108, 0.8065], ["Ca", 0.8228, 0.4557, 0.8999], ["Ca", 0.0061, 0.7699, 0.8662], ["N", 0.4974, 0.3417, 0.6536], ["Al", 0.5699, 0.5111, 0.8844], ["Al", 0.6536, 0.3044, 0.6638], ["O", 0.1551, 0.8303, 0.9678], ["O", 0.3454, 0.8997, 0.7072], ["Al", 0.765, 0.4094, 0.73], ["N", 0.2282, 0.4318, 0.8974], ["O", 0.8538, 0.1707, 0.9668], ["N", 0.5162, 0.0354, 0.8191], ["Al", 0.377, 0.4999, 0.7199], ["O", 0.4852, 0.4974, 0.6006], ["O", 0.7029, 0.2375, 0.8613], ["N", 0.6526, 0.3416, 0.6008], ["Al", 0.4048, 0.7169, 0.7442], ["N", 0.7288, 0.487, 0.7613], ["N", 0.749, 0.5838, 0.8711], ["Al", 0.3685, 0.7715, 0.688], ["N", 0.0227, 0.5171, 0.8744], ["O", 0.3439, 0.1827, 0.9654], ["N", 0.9298, 0.7978, 0.649], ["Al", 0.8172, 0.49, 0.6141], ["O", 0.1512, 0.3519, 0.9644], ["Al", 0.43, 0.1331, 0.8008], ["O", 0.5593, 0.8412, 0.6819], ["O", 0.9903, 0.001, 0.9675], ["Ca", 0.479, 0.3852, 0.7647], ["O", 0.844, 0.6776, 0.9659], ["Ca", 0.4631, 0.1177, 0.7246], ["Ca", 0.1043, 0.7185, 0.634], ["Al", 0.3074, 0.5045, 0.862], ["O", 0.6706, 0.8681, 0.9655], ["O", 0.6519, 0.3375, 0.9653], ["Ca", 0.8271, 0.7226, 0.7468], ["O", 0.3535, 0.19, 0.6011], ["Ca", 0.31, 0.6006, 0.7963], ["Ca", 0.0498, 0.1675, 0.8291], ["Al", 0.5013, 0.3589, 0.6164], ["O", 0.7048, 0.8145, 0.602], ["O", 0.3159, 0.7713, 0.7676], ["N", 0.0168, 0.7423, 0.9163], ["N", 0.4606, 0.8574, 0.9152], ["Al", 0.4831, 0.8618, 0.8352], ["O", 0.3641, 0.695, 0.9669], ["Al", 0.0012, 0.6785, 0.9513], ["Ca", 0.6297, 0.9776, 0.7785], ["Ca", 0.161, 0.9967, 0.9364], ["O", 0.3845, 0.1249, 0.7663], ["O", 0.1146, 0.0867, 0.6805], ["O", 0.9318, 0.5564, 0.7157], ["Ca", 0.6486, 0.9247, 0.6372], ["O", 0.3416, 0.6886, 0.6013], ["Ca", 0.1552, 0.1358, 0.6291], ["Al", 0.8664, 0.821, 0.616], ["O", 0.0566, 0.8754, 0.7546], ["Al", 0.0356, 0.2001, 0.6764], ["O", 0.9796, 0.4975, 0.6018], ["O", 0.504, 0.0079, 0.9681], ["Al", 0.848, 0.0113, 0.9507], ["N", 0.6655, 0.0575, 0.5935], ["O", 0.1557, 0.3197, 0.6022], ["O", 0.5689, 0.3162, 0.8057], ["Al", 0.3031, 0.3068, 0.8958], ["O", 0.5935, 0.8346, 0.739], ["N", 0.8406, 0.8595, 0.7063], ["Ca", 0.8884, 0.2524, 0.6291], ["O", 0.5336, 0.7738, 0.8102], ["O", 0.9853, 0.2364, 0.7084], ["Al", 0.9302, 0.9317, 0.6723], ["Al", 0.1432, 0.5972, 0.845], ["O", 0.5009, 0.4873, 0.9665], ["O", 0.8444, 0.6582, 0.5988], ["Al", 0.6411, 0.7738, 0.7057], ["Ca", 0.3699, 0.5348, 0.9367], ["O", 0.701, 0.2256, 0.7505], ["Ca", 0.0765, 0.068, 0.7267], ["N", 0.0013, 0.5134, 0.9641], ["N", 0.0776, 0.6914, 0.8247], ["N", 0.882, 0.0614, 0.6556], ["Ca", 0.4791, 0.2243, 0.852], ["O", 0.3484, 0.3172, 0.7178], ["O", 0.8303, 0.4635, 0.6498], ["N", 0.6374, 0.3387, 0.7011], ["O", 0.9704, 0.197, 0.8712], ["N", 0.2967, 0.6177, 0.7141], ["Al", 0.9877, 0.0553, 0.8869], ["Al", 0.4978, 0.3893, 0.6911], ["Ca", 0.1766, 0.8736, 0.7931], ["Ca", 0.1499, 0.7526, 0.732], ["O", 0.1945, 0.8702, 0.6011], ["O", 0.2506, 0.685, 0.6604], ["N", 0.5575, 0.577, 0.7027], ["Ca", 0.8359, 0.4884, 0.8339], ["Al", 0.7195, 0.1586, 0.8289], ["O", 0.5497, 0.6537, 0.8989], ["Ca", 0.7241, 0.0916, 0.8947], ["O", 0.4066, 0.406, 0.8626]]}, "structure_after_r2scan": {"lattice_angstrom": [[9.228, 5.328, 0.0], [-9.228, 5.328, 0.0], [0.0, 0.0, 48.431]], "sites_fractional": [["Si", 0.9968, 0.4967, 0.5672], ["Si", 0.176, 0.8386, 0.5681], ["Si", 0.9992, 0.9953, 0.5655], ["Si", 0.1613, 0.3276, 0.5674], ["Si", 0.3377, 0.6712, 0.5682], ["Si", 0.3345, 0.1676, 0.5653], ["Si", 0.4949, 0.4987, 0.5662], ["Si", 0.6722, 0.8278, 0.5672], ["Si", 0.5315, 0.0066, 0.5641], ["Si", 0.6598, 0.3315, 0.5646], ["Si", 0.8343, 0.6607, 0.5635], ["Si", 0.8037, 0.1456, 0.5652], ["C", 0.1668, 0.6659, 0.5551], ["C", 0.345, 0.0027, 0.5548], ["C", 0.1653, 0.163, 0.5533], ["C", 0.3286, 0.4991, 0.554], ["C", 0.5052, 0.8286, 0.553], ["C", 0.4958, 0.3341, 0.552], ["C", 0.6661, 0.6613, 0.5528], ["C", 0.8331, 0.9954, 0.5529], ["C", 0.6672, 0.1762, 0.5484], ["C", 0.8331, 0.4958, 0.5522], ["C", 0.0036, 0.8313, 0.5531], ["C", 0.9909, 0.3251, 0.5557], ["Si", 0.1664, 0.6663, 0.515], ["Si", 0.3365, 0.0006, 0.5146], ["Si", 0.1665, 0.1662, 0.5141], ["Si", 0.3323, 0.5, 0.5147], ["Si", 0.5007, 0.8319, 0.5141], ["Si", 0.4991, 0.3335, 0.5136], ["Si", 0.6658, 0.6656, 0.5139], ["Si", 0.8332, 0.9992, 0.5139], ["Si", 0.6668, 0.1688, 0.5117], ["Si", 0.8333, 0.4988, 0.5136], ["Si", 0.0011, 0.8329, 0.514], ["Si", 0.9973, 0.3312, 0.515], ["C", 0.1667, 0.5, 0.501], ["C", 0.3333, 0.8333, 0.501], ["C", 0.1667, 1.0, 0.501], ["C", 0.3333, 0.3333, 0.501], ["C", 0.5, 0.6667, 0.501], ["C", 0.5, 0.1667, 0.501], ["C", 0.6667, 0.5, 0.501], ["C", 0.8333, 0.8333, 0.501], ["C", 0.6667, 1.0, 0.501], ["C", 0.8333, 0.3333, 0.501], ["C", 0.0, 0.6667, 0.501], ["C", 0.0, 0.1667, 0.501], ["Si", 0.1667, 0.5, 0.4619], ["Si", 0.3333, 0.8333, 0.4619], ["Si", 0.1667, 1.0, 0.4619], ["Si", 0.3333, 0.3333, 0.4619], ["Si", 0.5, 0.6667, 0.4619], ["Si", 0.5, 0.1667, 0.4619], ["Si", 0.6667, 0.5, 0.4619], ["Si", 0.8333, 0.8333, 0.4619], ["Si", 0.6667, 1.0, 0.4619], ["Si", 0.8333, 0.3333, 0.4619], ["Si", 0.0, 0.6667, 0.4619], ["Si", 0.0, 0.1667, 0.4619], ["C", 0.1667, 0.6667, 0.4488], ["C", 0.3333, 0.0, 0.4488], ["C", 0.1667, 0.1667, 0.4488], ["C", 0.3333, 0.5, 0.4488], ["C", 0.5, 0.8333, 0.4488], ["C", 0.5, 0.3333, 0.4488], ["C", 0.6667, 0.6667, 0.4488], ["C", 0.8333, 0.0, 0.4488], ["C", 0.6667, 0.1667, 0.4488], ["C", 0.8333, 0.5, 0.4488], ["C", 0.0, 0.8333, 0.4488], ["C", 0.0, 0.3333, 0.4488], ["Si", 0.1667, 0.6667, 0.4099], ["Si", 0.3333, 0.0, 0.4099], ["Si", 0.1667, 0.1667, 0.4099], ["Si", 0.3333, 0.5, 0.4099], ["Si", 0.5, 0.8333, 0.4099], ["Si", 0.5, 0.3333, 0.4099], ["Si", 0.6667, 0.6667, 0.4099], ["Si", 0.8333, 0.0, 0.4099], ["Si", 0.6667, 0.1667, 0.4099], ["Si", 0.8333, 0.5, 0.4099], ["Si", 0.0, 0.8333, 0.4099], ["Si", 0.0, 0.3333, 0.4099], ["C", 1.0, 0.5, 0.397], ["C", 0.1667, 0.8333, 0.397], ["C", 0.0, 0.0, 0.397], ["C", 0.1667, 0.3333, 0.397], ["C", 0.3333, 0.6667, 0.397], ["C", 0.3333, 0.1667, 0.397], ["C", 0.5, 0.5, 0.397], ["C", 0.6667, 0.8333, 0.397], ["C", 0.5, 1.0, 0.397], ["C", 0.6667, 0.3333, 0.397], ["C", 0.8333, 0.6667, 0.397], ["C", 0.8333, 0.1667, 0.397], ["Si", 1.0, 0.5, 0.3579], ["Si", 0.1667, 0.8333, 0.3579], ["Si", 0.0, 0.0, 0.3579], ["Si", 0.1667, 0.3333, 0.3579], ["Si", 0.3333, 0.6667, 0.3579], ["Si", 0.3333, 0.1667, 0.3579], ["Si", 0.5, 0.5, 0.3579], ["Si", 0.6667, 0.8333, 0.3579], ["Si", 0.5, 1.0, 0.3579], ["Si", 0.6667, 0.3333, 0.3579], ["Si", 0.8333, 0.6667, 0.3579], ["Si", 0.8333, 0.1667, 0.3579], ["C", 0.1667, 0.6667, 0.3449], ["C", 0.3333, 0.0, 0.3449], ["C", 0.1667, 0.1667, 0.3449], ["C", 0.3333, 0.5, 0.3449], ["C", 0.5, 0.8333, 0.3449], ["C", 0.5, 0.3333, 0.3449], ["C", 0.6667, 0.6667, 0.3449], ["C", 0.8333, 0.0, 0.3449], ["C", 0.6667, 0.1667, 0.3449], ["C", 0.8333, 0.5, 0.3449], ["C", 0.0, 0.8333, 0.3449], ["C", 0.0, 0.3333, 0.3449], ["H", 0.1667, 0.6667, 0.3228], ["H", 0.3333, 0.0, 0.3228], ["H", 0.1667, 0.1667, 0.3228], ["H", 0.3333, 0.5, 0.3228], ["H", 0.5, 0.8333, 0.3228], ["H", 0.5, 0.3333, 0.3228], ["H", 0.6667, 0.6667, 0.3228], ["H", 0.8333, 0.0, 0.3228], ["H", 0.6667, 0.1667, 0.3228], ["H", 0.8333, 0.5, 0.3228], ["H", 0.0, 0.8333, 0.3228], ["H", 0.0, 0.3333, 0.3228], ["Si", 0.9999, 0.5035, 0.999], ["Si", 0.1669, 0.8341, 0.0012], ["Si", 0.0, 0.9997, 0.0013], ["Si", 0.1644, 0.3359, 0.9986], ["Si", 0.3359, 0.6702, 0.0004], ["Si", 0.3335, 0.1684, 0.9997], ["Si", 0.4998, 0.4981, 0.0001], ["Si", 0.6649, 0.8371, 0.0006], ["Si", 0.4998, 0.0036, 0.0004], ["Si", 0.6666, 0.3354, 0.9988], ["Si", 0.8327, 0.6683, 0.9997], ["Si", 0.8337, 0.1668, 0.0015], ["C", 0.1681, 0.6676, 0.013], ["C", 0.3328, 0.0023, 0.013], ["C", 0.1667, 0.1696, 0.0121], ["C", 0.3329, 0.5004, 0.012], ["C", 0.5005, 0.8364, 0.0137], ["C", 0.5001, 0.3333, 0.0133], ["C", 0.6655, 0.669, 0.0118], ["C", 0.8328, 0.0001, 0.0136], ["C", 0.6681, 0.1696, 0.0125], ["C", 0.8324, 0.5016, 0.0125], ["C", 0.9994, 0.8338, 0.0137], ["C", 0.9995, 0.3355, 0.0128], ["Si", 0.1668, 0.6665, 0.0519], ["Si", 0.3332, 0.0005, 0.052], ["Si", 0.167, 0.1676, 0.0516], ["Si", 0.3328, 0.4995, 0.0516], ["Si", 0.5, 0.8337, 0.0523], ["Si", 0.5001, 0.3331, 0.052], ["Si", 0.6665, 0.667, 0.0517], ["Si", 0.8329, 0.9997, 0.0524], ["Si", 0.667, 0.1676, 0.0518], ["Si", 0.833, 0.5, 0.0516], ["Si", 0.9997, 0.833, 0.0522], ["Si", 0.0001, 0.3341, 0.0519], ["C", 0.1667, 0.5, 0.0649], ["C", 0.3333, 0.8333, 0.0649], ["C", 0.1667, 1.0, 0.0649], ["C", 0.3333, 0.3333, 0.0649], ["C", 0.5, 0.6667, 0.0649], ["C", 0.5, 0.1667, 0.0649], ["C", 0.6667, 0.5, 0.0649], ["C", 0.8333, 0.8333, 0.0649], ["C", 0.6667, 1.0, 0.0649], ["C", 0.8333, 0.3333, 0.0649], ["C", 0.0, 0.6667, 0.0649], ["C", 0.0, 0.1667, 0.0649], ["Si", 0.1667, 0.5, 0.104], ["Si", 0.3333, 0.8333, 0.104], ["Si", 0.1667, 1.0, 0.104], ["Si", 0.3333, 0.3333, 0.104], ["Si", 0.5, 0.6667, 0.104], ["Si", 0.5, 0.1667, 0.104], ["Si", 0.6667, 0.5, 0.104], ["Si", 0.8333, 0.8333, 0.104], ["Si", 0.6667, 1.0, 0.104], ["Si", 0.8333, 0.3333, 0.104], ["Si", 0.0, 0.6667, 0.104], ["Si", 0.0, 0.1667, 0.104], ["C", 0.1667, 0.6667, 0.117], ["C", 0.3333, 0.0, 0.117], ["C", 0.1667, 0.1667, 0.117], ["C", 0.3333, 0.5, 0.117], ["C", 0.5, 0.8333, 0.117], ["C", 0.5, 0.3333, 0.117], ["C", 0.6667, 0.6667, 0.117], ["C", 0.8333, 0.0, 0.117], ["C", 0.6667, 0.1667, 0.117], ["C", 0.8333, 0.5, 0.117], ["C", 0.0, 0.8333, 0.117], ["C", 0.0, 0.3333, 0.117], ["Si", 0.1667, 0.6667, 0.156], ["Si", 0.3333, 0.0, 0.156], ["Si", 0.1667, 0.1667, 0.156], ["Si", 0.3333, 0.5, 0.156], ["Si", 0.5, 0.8333, 0.156], ["Si", 0.5, 0.3333, 0.156], ["Si", 0.6667, 0.6667, 0.156], ["Si", 0.8333, 0.0, 0.156], ["Si", 0.6667, 0.1667, 0.156], ["Si", 0.8333, 0.5, 0.156], ["Si", 0.0, 0.8333, 0.156], ["Si", 0.0, 0.3333, 0.156], ["C", 1.0, 0.5, 0.1689], ["C", 0.1667, 0.8333, 0.1689], ["C", 0.0, 0.0, 0.1689], ["C", 0.1667, 0.3333, 0.1689], ["C", 0.3333, 0.6667, 0.1689], ["C", 0.3333, 0.1667, 0.1689], ["C", 0.5, 0.5, 0.1689], ["C", 0.6667, 0.8333, 0.1689], ["C", 0.5, 1.0, 0.1689], ["C", 0.6667, 0.3333, 0.1689], ["C", 0.8333, 0.6667, 0.1689], ["C", 0.8333, 0.1667, 0.1689], ["Si", 1.0, 0.5, 0.208], ["Si", 0.1667, 0.8333, 0.208], ["Si", 0.0, 0.0, 0.208], ["Si", 0.1667, 0.3333, 0.208], ["Si", 0.3333, 0.6667, 0.208], ["Si", 0.3333, 0.1667, 0.208], ["Si", 0.5, 0.5, 0.208], ["Si", 0.6667, 0.8333, 0.208], ["Si", 0.5, 1.0, 0.208], ["Si", 0.6667, 0.3333, 0.208], ["Si", 0.8333, 0.6667, 0.208], ["Si", 0.8333, 0.1667, 0.208], ["C", 0.1667, 0.6667, 0.221], ["C", 0.3333, 0.0, 0.221], ["C", 0.1667, 0.1667, 0.221], ["C", 0.3333, 0.5, 0.221], ["C", 0.5, 0.8333, 0.221], ["C", 0.5, 0.3333, 0.221], ["C", 0.6667, 0.6667, 0.221], ["C", 0.8333, 0.0, 0.221], ["C", 0.6667, 0.1667, 0.221], ["C", 0.8333, 0.5, 0.221], ["C", 0.0, 0.8333, 0.221], ["C", 0.0, 0.3333, 0.221], ["H", 0.1667, 0.6667, 0.2431], ["H", 0.3333, 0.0, 0.2431], ["H", 0.1667, 0.1667, 0.2431], ["H", 0.3333, 0.5, 0.2431], ["H", 0.5, 0.8333, 0.2431], ["H", 0.5, 0.3333, 0.2431], ["H", 0.6667, 0.6667, 0.2431], ["H", 0.8333, 0.0, 0.2431], ["H", 0.6667, 0.1667, 0.2431], ["H", 0.8333, 0.5, 0.2431], ["H", 0.0, 0.8333, 0.2431], ["H", 0.0, 0.3333, 0.2431], ["Ca", 0.6989, 0.037, 0.6919], ["O", 0.1766, 0.4214, 0.8338], ["Ca", 0.7792, 0.7258, 0.9197], ["Ca", 0.2726, 0.5033, 0.63], ["Ca", 0.0411, 0.436, 0.6888], ["O", 0.9498, 0.9296, 0.8571], ["N", 0.4751, 0.3486, 0.9134], ["O", 0.266, 0.0628, 0.8223], ["N", 0.8526, 0.9669, 0.9153], ["O", 0.169, 0.1065, 0.8963], ["Ca", 0.1991, 0.6764, 0.9054], ["O", 0.991, 0.9756, 0.5994], ["Al", 0.692, 0.3032, 0.7803], ["O", 0.9142, 0.2958, 0.9181], ["Ca", 0.7712, 0.5763, 0.6811], ["Al", 0.9852, 0.3378, 0.9514], ["Ca", 0.4449, 0.0505, 0.6182], ["Al", 0.4915, 0.8531, 0.9502], ["N", 0.3399, 0.6763, 0.8586], ["Al", 0.0309, 0.3468, 0.8886], ["N", 0.6061, 0.0952, 0.6528], ["O", 0.7968, 0.0303, 0.8153], ["O", 0.6121, 0.8885, 0.8612], ["O", 0.3635, 0.5019, 0.7571], ["Ca", 0.7351, 0.8099, 0.8355], ["Al", 0.4975, 0.3259, 0.95], ["O", 0.0944, 0.3122, 0.6554], ["Al", 0.4933, 0.7605, 0.8856], ["O", 0.7979, 0.2817, 0.8052], ["Ca", 0.8307, 0.4557, 0.9039], ["Ca", 0.9961, 0.7481, 0.8652], ["N", 0.4712, 0.3096, 0.6525], ["Al", 0.5649, 0.4894, 0.8844], ["Al", 0.6191, 0.2631, 0.6629], ["O", 0.153, 0.8244, 0.9675], ["O", 0.3092, 0.8542, 0.7059], ["Al", 0.7337, 0.3653, 0.7289], ["N", 0.2228, 0.4138, 0.8974], ["O", 0.8517, 0.1629, 0.9667], ["N", 0.5042, 0.0001, 0.8162], ["Al", 0.3434, 0.4545, 0.7194], ["O", 0.4837, 0.4888, 0.6004], ["O", 0.6879, 0.2055, 0.8586], ["N", 0.6461, 0.3306, 0.6002], ["Al", 0.3725, 0.6727, 0.7434], ["N", 0.7016, 0.4493, 0.7595], ["N", 0.744, 0.5597, 0.8714], ["Al", 0.3339, 0.7261, 0.6872], ["N", 0.0164, 0.4983, 0.8749], ["O", 0.3398, 0.1757, 0.9655], ["N", 0.8986, 0.7575, 0.6482], ["Al", 0.808, 0.4784, 0.6146], ["O", 0.1501, 0.345, 0.9643], ["Al", 0.4093, 0.0919, 0.8001], ["O", 0.5221, 0.7902, 0.6798], ["O", 0.9884, 0.9959, 0.9674], ["Ca", 0.4517, 0.3419, 0.7635], ["O", 0.8432, 0.6725, 0.9658], ["Ca", 0.4337, 0.0699, 0.7249], ["Ca", 0.0884, 0.7097, 0.6339], ["Al", 0.3012, 0.4819, 0.862], ["O", 0.6677, 0.8616, 0.9654], ["O", 0.6505, 0.3318, 0.9651], ["Ca", 0.7935, 0.6833, 0.7459], ["O", 0.3432, 0.1825, 0.5999], ["Ca", 0.2953, 0.5683, 0.7964], ["Ca", 0.0327, 0.1445, 0.8296], ["Al", 0.493, 0.3452, 0.6157], ["O", 0.6996, 0.8073, 0.6004], ["O", 0.2848, 0.7273, 0.7668], ["N", 0.01, 0.7258, 0.9159], ["N", 0.4546, 0.837, 0.9146], ["Al", 0.4735, 0.8323, 0.8338], ["O", 0.3613, 0.6865, 0.9666], ["Al", 0.9997, 0.6723, 0.9515], ["Ca", 0.6157, 0.9444, 0.7766], ["Ca", 0.156, 0.9891, 0.9369], ["O", 0.3509, 0.0779, 0.7662], ["O", 0.0778, 0.0451, 0.6787], ["O", 0.8996, 0.5091, 0.7137], ["Ca", 0.6019, 0.8789, 0.634], ["O", 0.3557, 0.6922, 0.6015], ["Ca", 0.1502, 0.1432, 0.6291], ["Al", 0.8548, 0.8115, 0.6159], ["O", 0.0261, 0.8328, 0.7527], ["Al", 0.9959, 0.1553, 0.6745], ["O", 0.9745, 0.4939, 0.602], ["O", 0.4999, 0.9988, 0.9671], ["Al", 0.8445, 0.0028, 0.9507], ["N", 0.6614, 0.0498, 0.5924], ["O", 0.1549, 0.3166, 0.6007], ["O", 0.5435, 0.2771, 0.804], ["Al", 0.298, 0.2893, 0.8963], ["O", 0.56, 0.7933, 0.7373], ["N", 0.8065, 0.8151, 0.7049], ["Ca", 0.8299, 0.2066, 0.6288], ["O", 0.5232, 0.7414, 0.8092], ["O", 0.9406, 0.1955, 0.7053], ["Al", 0.8945, 0.8901, 0.6711], ["Al", 0.136, 0.5751, 0.8453], ["O", 0.4999, 0.4819, 0.9663], ["O", 0.8391, 0.65, 0.5982], ["Al", 0.6068, 0.7285, 0.7045], ["Ca", 0.3679, 0.5247, 0.9364], ["O", 0.6703, 0.1853, 0.7506], ["Ca", 0.052, 0.0253, 0.7244], ["N", 0.9981, 0.5054, 0.9634], ["N", 0.0645, 0.6608, 0.8242], ["N", 0.8408, 0.0153, 0.6539], ["Ca", 0.4629, 0.1954, 0.8507], ["O", 0.3108, 0.2712, 0.7167], ["O", 0.8015, 0.4213, 0.6496], ["N", 0.6014, 0.2911, 0.7005], ["O", 0.9618, 0.1784, 0.8716], ["N", 0.2641, 0.5727, 0.713], ["Al", 0.981, 0.0365, 0.8869], ["Al", 0.4644, 0.3449, 0.6906], ["Ca", 0.1538, 0.8371, 0.7912], ["Ca", 0.1139, 0.7015, 0.7314], ["O", 0.1987, 0.8637, 0.6014], ["O", 0.2143, 0.6429, 0.6595], ["N", 0.5257, 0.5315, 0.7029], ["Ca", 0.8279, 0.4491, 0.837], ["Al", 0.7035, 0.1259, 0.8266], ["O", 0.545, 0.6357, 0.8972], ["Ca", 0.7194, 0.0759, 0.893], ["O", 0.4001, 0.3829, 0.8629]]}, "definitions": "The barrier for holes is the channel's valence edge less the insulator's, and that for electrons is the insulator's conduction edge less the channel's. By our own rule, the glass's valence edge passes over one filled level for every 20 anions, which in oxides usually puts it 0.2 to 0.7 eV under the highest, and with nitrogen can put it further. Its conduction edge passes over up to as many empty levels that are spread over fewer than ten atoms.", "run_times": ["r²SCAN and HSE06 on the channel's crystal (8 atoms): 8 s on 16 vCPUs (Intel Xeon).", "melt, quench and vibrations of the glass with PET-MAD, 6 runs (121 atoms): 930 to 2,177 s each on 4 vCPUs (AMD EPYC, Intel Xeon).", "r²SCAN relaxation of the glass in the DFT code, 6 runs (121 atoms): 100 to 358 s each on 16 vCPUs (AMD EPYC, Intel Xeon).", "levels of the glass in the DFT code, once with HSE06 and twice with dielectric-dependent PBE0, 6 runs (121 atoms): 218 to 533 s each on 16 vCPUs (AMD EPYC, Intel Xeon).", "melt and quench of the insulator on the channel with PET-MAD, 10 runs (295 atoms): 823 to 1,951 s each on 16 vCPUs (AMD EPYC, Intel Xeon).", "r²SCAN relaxation of the stack in the DFT code, 10 runs (391 atoms): 175 to 945 s each on 16 vCPUs (AMD EPYC, Intel Xeon)."]}